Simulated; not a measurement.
{"formula": "Sb2S3", "space_group": "Pnma", "property": "a calculation that gave no result", "of": "the cohesive energy", "method": {"name": "diffusion Monte Carlo on cohesion, starting from the crystal as relaxed in r²SCAN+rVV10", "program": "Quantum ESPRESSO 7.5; QMCPACK 4.4.0", "in_general": "Fixed-node diffusion Monte Carlo on LDA's orbitals with ccECP pseudopotentials, extrapolated from two supercells and two time steps, without vibrations or spin–orbit coupling. In our tests this set-up missed twelve simple crystals' measurements without zero-point energy (Goldzak et al., 2022) by 0.05 eV per atom on average and 0.12 at most. r²SCAN's average was 0.06. This set-up missed some compounds of Ti or later groups' metals by up to 0.8. Quantum ESPRESSO gives the crystal's orbitals and size corrections, and QMCPACK its energy. The free atoms are QMCPACK's on PySCF's orbitals, or PySCF's alone for H, Li, Be, Na and Mg. Our own scripts extrapolate the energies."}, "notes": ["Its times may leave out other runs that it had begun."], "structure": {"cell": {"a": 11.479, "b": 3.842, "c": 11.214}, "sites": [["Sb", "4c", 0.0289, 0.25, 0.1732], ["Sb", "4c", 0.3526, 0.25, 0.965], ["S", "4c", 0.0496, 0.25, 0.6223], ["S", "4c", 0.2046, 0.25, 0.3091], ["S", "4c", 0.376, 0.25, 0.5608]], "relaxed_in": "r²SCAN+rVV10", "starting_structure": "a measured one from the Crystallography Open Database"}, "notes_on_the_results": {"notes": ["The calculation failed on Sb₂S₃ in Pnma. In one of its supercells the walk, or the fit of its trial wavefunction, was unstable."]}, "run_times": {"this_calculation": ["Quantum ESPRESSO, LDA ground states without and with the KZK finite-size correction (20 atoms, 24 k-points, 110 Ry cutoff): 2.5 min on 16 vCPUs (AMD EPYC)."]}}